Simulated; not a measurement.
{"material": "amorphous B₆₆Al₂₄Ba₁₀ oxide", "family": "silicate glasses and oxynitrides", "design": {"base": "B", "second": "Ba", "second_percent": 10, "third": "Al", "third_percent": 24, "fourth": null, "fourth_percent": 0, "nitrogen": 0}, "nominal_atomic_percent": {"Al": 9.8, "B": 26.94, "Ba": 4.08, "O": 59.18}, "method": "One cell of this glass, which learned potentials quenched from the melt and DFT then relaxed. One cell's values scatter about the glass's. Springs kept the hot anions from pairing. So fast a quench leaves more disorder than a real glass has, and the composition may really crystallise or unmix. VASP then calculated the cells in r²SCAN+rVV10 at one k-point, without spin. A cell counts as relaxed if no force is over 0.15 eV/Å. A learned potential proposes how the ions follow a strain or a field, and directions in which it slides are pinned. That can leave one cell's modulus a fifth too high. The moduli are Voigt's averages, an upper bound. Neighbours are counted within 1.32 times the cation's usual distance to its three nearest anions, and their means are over the cations. The mean bond length averages each kind of bond's median. The formation energy is from the elements' crystals and molecules, whose runs had their own cutoff and k-meshes, with no correction. The electrons' responses are plain r²SCAN's. The spectrum is of independent electrons on a finer mesh, with the empty bands raised by HSE06's shift. Tauc's line is fitted where α is 30,000 to 200,000 per cm, and no gap is given where it ends well below the cells' lowest transitions. The index is at 633 nm, from ε∞ in a finite field, with that spectrum's dispersion.", "check_against_measurements": {"summary": "Against measurements on dense films and bulk glasses of oxides and oxynitrides, this method's mean error, and its root-mean-square error in a change, were: density 1% low and 5% (45 cases); Young's modulus 18% low and 21% (29 cases); index 1% high and 3% (34 cases); dielectric constant κ 3% low and 37% (76 cases); Tauc gap 13% low and 23% (31 cases, and 1 with no value). Over amorphous materials of all sorts, they were 1% high and 2% for 50 bond lengths, and 1% high and 13% for 53 coordination numbers. No formation energy or thermal conductivity was compared.", "properties": {"density": {"bar": "met", "least_change_taken_as_resolved": "12%"}, "Young's modulus": {"bar": "missed, with an error in a change of 21% (23% among films), against a bar of 11% and 64% for predicting no change", "least_change_taken_as_resolved": "26%"}, "refractive index": {"bar": "missed, with an error in a change of 4.1% among films, against a bar of 3.5% and 19% for predicting no change", "least_change_taken_as_resolved": "7%"}, "dielectric constant κ": {"bar": "missed, with an error in a change of 37% (45% among films), against a bar of 15% and 90% for predicting no change", "least_change_taken_as_resolved": "57%"}, "Tauc gap": {"bar": "missed, with an error in a change of 23%, against a bar of 9% and 39% for predicting no change", "least_change_taken_as_resolved": "26%"}, "mean bond length": {"bar": "missed, with an error in a change of 2.7% among films, against a bar of 2% and 22% for predicting no change", "least_change_taken_as_resolved": "4%"}, "mean coordination number": {"bar": "missed, with an error in a change of 13% (15% among films), against a bar of 10% and 69% for predicting no change", "least_change_taken_as_resolved": "17%"}}}, "atoms_in_the_cell": {"Al": 10, "B": 28, "Ba": 4, "O": 61}, "density_g_per_cm3": 2.727, "youngs_modulus_gpa": 55.668, "mean_coordination": 4.0, "mean_bond_length_angstrom": 1.806, "formation_energy_ev_per_atom": -2.801, "static_dielectric_constant": 5.568, "refractive_index": 1.557, "tauc_gap_ev": 7.295, "bulk_modulus_gpa": 40.276, "shear_modulus_gpa": 21.923, "electronic_dielectric_constant": 2.393, "hse06_gap_between_levels_at_gamma_ev": 6.679, "failures": [], "structure_from_the_learned_potential": {"cubic_cell_side_angstrom": 10.849, "positions_angstrom": {"Al": [[0.035, 10.328, 0.469], [2.186, 3.635, 9.97], [9.096, 6.566, 7.949], [7.415, 10.399, 8.794], [6.833, 8.425, 2.017], [8.695, 2.383, 8.623], [8.713, 8.145, 4.794], [5.836, 7.151, 5.081], [1.187, 9.408, 8.197], [5.113, 1.448, 3.35]], "B": [[6.436, 8.999, 6.512], [7.09, 7.861, 9.186], [10.661, 2.171, 10.566], [3.37, 3.597, 3.703], [7.998, 5.441, 4.904], [7.111, 0.559, 1.587], [4.829, 2.925, 5.578], [3.055, 7.525, 8.946], [6.034, 1.767, 9.221], [9.835, 3.73, 2.621], [10.126, 10.728, 8.536], [3.403, 2.687, 1.441], [10.549, 8.342, 6.217], [2.119, 0.49, 1.901], [2.749, 0.332, 4.209], [2.979, 7.1, 4.277], [0.979, 3.966, 3.978], [7.037, 6.039, 0.304], [9.081, 4.948, 0.656], [3.965, 7.975, 6.53], [4.155, 2.876, 8.128], [0.077, 5.689, 9.949], [8.943, 9.74, 2.181], [2.824, 10.278, 6.48], [4.608, 8.034, 2.637], [9.041, 3.975, 6.44], [9.33, 1.325, 1.959], [5.076, 6.832, 10.068]], "Ba": [[0.028, 7.095, 2.643], [1.509, 5.352, 6.865], [10.466, 1.07, 5.115], [4.006, 10.239, 10.411]], "O": [[1.774, 0.608, 3.242], [2.149, 8.426, 9.365], [0.83, 3.448, 5.17], [0.827, 8.216, 6.938], [7.098, 8.58, 5.374], [9.166, 2.708, 6.967], [7.002, 2.583, 8.816], [7.469, 6.776, 8.499], [9.925, 2.386, 2.746], [3.011, 1.365, 1.309], [3.728, 6.772, 9.892], [8.014, 1.56, 1.499], [6.695, 5.675, 5.204], [1.12, 2.284, 10.318], [3.492, 9.199, 6.008], [10.683, 10.555, 7.354], [3.339, 7.297, 7.612], [10.787, 4.51, 3.212], [1.773, 6.642, 4.496], [7.986, 5.141, 10.727], [2.18, 4.023, 3.257], [1.245, 5.071, 9.637], [7.397, 7.068, 1.091], [4.688, 2.093, 9.145], [8.921, 0.54, 8.754], [10.368, 8.851, 4.943], [2.29, 0.293, 5.506], [7.53, 10.07, 1.465], [4.022, 0.207, 3.857], [8.882, 4.335, 1.86], [9.459, 5.036, 7.186], [5.741, 7.967, 9.614], [6.285, 0.498, 9.706], [6.707, 10.058, 7.243], [3.252, 3.613, 0.539], [9.343, 7.801, 6.674], [2.546, 10.489, 7.782], [5.435, 8.03, 6.726], [5.006, 8.712, 1.539], [3.348, 7.68, 3.042], [8.394, 8.721, 3.082], [10.36, 5.383, 0.362], [10.289, 1.152, 0.684], [9.43, 0.118, 2.754], [10.37, 6.593, 9.129], [4.827, 2.872, 6.933], [5.735, 5.849, 10.718], [5.661, 2.211, 4.804], [9.884, 9.186, 1.266], [8.509, 4.166, 5.188], [9.697, 2.873, 9.942], [4.114, 2.902, 2.705], [3.808, 3.708, 4.971], [5.745, 7.657, 3.367], [1.663, 10.339, 1.121], [8.8, 6.424, 4.386], [7.913, 8.907, 9.439], [0.049, 10.137, 9.553], [3.013, 3.545, 8.395], [5.829, 0.824, 1.923], [4.005, 7.001, 5.28]]}}, "structure_relaxed_by_dft": {"cubic_cell_side_angstrom": 10.85, "positions_angstrom": {"Al": [[0.043, 10.323, 0.459], [2.197, 3.658, 9.981], [9.09, 6.55, 7.935], [7.42, 10.421, 8.795], [6.838, 8.403, 2.017], [8.69, 2.403, 8.63], [8.744, 8.122, 4.764], [5.852, 7.16, 5.1], [1.176, 9.419, 8.202], [5.118, 1.438, 3.346]], "B": [[6.474, 9.029, 6.507], [7.087, 7.863, 9.174], [10.671, 2.182, 10.561], [3.377, 3.6, 3.721], [8.022, 5.431, 4.88], [7.104, 0.55, 1.562], [4.846, 2.904, 5.588], [3.034, 7.542, 8.974], [6.033, 1.777, 9.245], [9.826, 3.734, 2.626], [10.118, 10.743, 8.53], [3.388, 2.691, 1.453], [10.576, 8.331, 6.201], [2.101, 0.492, 1.911], [2.729, 0.338, 4.215], [2.983, 7.096, 4.303], [0.97, 3.968, 3.99], [7.029, 6.015, 0.297], [9.07, 4.935, 0.651], [3.974, 7.99, 6.544], [4.156, 2.872, 8.14], [0.074, 5.698, 9.952], [8.935, 9.729, 2.162], [2.822, 10.291, 6.492], [4.607, 8.036, 2.65], [9.034, 3.952, 6.429], [9.333, 1.322, 1.94], [5.066, 6.84, 10.077]], "Ba": [[0.115, 7.106, 2.566], [1.506, 5.35, 6.874], [10.419, 1.054, 5.101], [4.008, 10.25, 10.428]], "O": [[1.746, 0.608, 3.251], [2.101, 8.424, 9.384], [0.807, 3.439, 5.18], [0.851, 8.232, 6.932], [7.15, 8.585, 5.386], [9.155, 2.682, 6.963], [6.999, 2.599, 8.837], [7.465, 6.776, 8.487], [9.916, 2.384, 2.742], [2.978, 1.371, 1.306], [3.712, 6.808, 9.933], [8.018, 1.545, 1.453], [6.724, 5.684, 5.213], [1.126, 2.303, 10.286], [3.503, 9.217, 6.02], [10.669, 10.546, 7.346], [3.361, 7.326, 7.643], [10.787, 4.511, 3.209], [1.777, 6.631, 4.52], [7.977, 5.118, 10.715], [2.185, 4.037, 3.283], [1.264, 5.104, 9.667], [7.389, 7.041, 1.092], [4.681, 2.093, 9.172], [8.919, 0.561, 8.758], [10.388, 8.849, 4.924], [2.276, 0.294, 5.515], [7.515, 10.054, 1.458], [4.001, 0.217, 3.844], [8.872, 4.337, 1.862], [9.422, 5.011, 7.196], [5.739, 7.969, 9.61], [6.293, 0.501, 9.729], [6.732, 10.105, 7.228], [3.237, 3.632, 0.562], [9.373, 7.762, 6.648], [2.547, 10.494, 7.801], [5.46, 8.064, 6.718], [5.006, 8.685, 1.533], [3.346, 7.683, 3.064], [8.399, 8.707, 3.068], [10.347, 5.39, 0.363], [10.311, 1.156, 0.682], [9.417, 0.111, 2.739], [10.361, 6.588, 9.117], [4.826, 2.822, 6.944], [5.725, 5.841, 10.703], [5.679, 2.194, 4.802], [9.874, 9.184, 1.234], [8.527, 4.147, 5.164], [9.696, 2.886, 9.948], [4.103, 2.887, 2.72], [3.828, 3.704, 4.988], [5.751, 7.69, 3.396], [1.658, 10.321, 1.136], [8.827, 6.405, 4.347], [7.912, 8.915, 9.415], [0.054, 10.165, 9.548], [3.023, 3.562, 8.406], [5.824, 0.825, 1.91], [4.014, 7.009, 5.304]]}}, "run_times": ["melt and quench on the learned potential PET-MAD-S 1.6 (with VASP's single points, to correct its pressure), 6 runs (98 to 103 atoms): 6,654 to 9,600 s each on 4 vCPUs (AMD EPYC).", "r²SCAN+rVV10 relaxation in VASP, 6 runs (98 to 103 atoms): 292 to 955 s each on 16 vCPUs (AMD EPYC, Intel Xeon).", "r²SCAN response to a field in VASP, 4 runs (98 to 103 atoms): 756 to 1,403 s each on 16 vCPUs (AMD EPYC, Intel Xeon).", "r²SCAN+rVV10 force constants in VASP, 4 runs (98 to 103 atoms): 419 to 661 s each on 16 vCPUs (AMD EPYC, Intel Xeon).", "r²SCAN+rVV10 elastic constants in VASP, 4 runs (98 to 103 atoms): 657 to 925 s each on 16 vCPUs (AMD EPYC, Intel Xeon).", "HSE06 levels in VASP, 4 runs (98 to 103 atoms): 103 to 179 s each on 16 vCPUs (AMD EPYC, Intel Xeon).", "r²SCAN optical spectrum in VASP, 4 runs (98 to 103 atoms): 346 to 581 s each on 16 vCPUs (AMD EPYC, Intel Xeon).", "r²SCAN+rVV10 elastic constants in VASP, with no result, 2 runs: 864 to 2,268 s each on 16 vCPUs (AMD EPYC)."]}